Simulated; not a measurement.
{"title": "Ga dissolved in TaC", "series": ["Ga in conducting carbides, between the sites", "Ga in conducting carbides, on a metal's site", "Ga in conducting carbides, on a non-metal's site", "Guests in TaC, between the sites", "Guests in TaC, on the C site", "Guests in TaC, on the Ta site"], "method": "Plane-wave PAW DFT in our DFT code, in a neutral periodic cell of the ideal crystal, of fixed size, at 0 K, with no zero-point energy or spin–orbit coupling. The learned potential PET-OMat-S 1.0 proposed starting structures, and gives none of the values. r²SCAN relaxed them with quicker settings: a 2×2×2 k-mesh, a smearing of 0.2 eV, coarser grids, larger cores for a host's late metals, and plane waves that fade out around 390 eV. r²SCAN's energies are single points at those structures, on a 5×5×5 mesh (interpolated from a coarser one) with that cutoff at 390 eV and a search for lower electronic and magnetic states, and are extrapolated from a smearing of 0.1 eV to none. PBEsol, RPBE and optB86b-vdW gave single points on the coarse mesh, with spin only where r²SCAN has moments and with those structures stretched to each one's own lattice, and take r²SCAN's correction for the mesh. Tantalum has 13 valence electrons.", "definitions": "A solution energy is that of putting one guest atom in the crystal, and is positive where that costs energy. The guest comes from orthorhombic (α) Ga. A removed host atom goes to a reservoir at either of two limits. Each is where the host meets that pure element (body-centred cubic Ta; diamond) or, if that comes first, where the other element's vacancies cost nothing. Each method has its own limits, which are named as in r²SCAN. These are outer bounds, which ignore antisites, the host's other compounds and any that the guest would form. A relaxation volume is by how much the defect would swell a free crystal, from the cell's pressure. The strain energy is roughly what that swelling would take off the solution energy, and hasn't been taken off. A route's highest saddle includes the making of any vacancy, and so is its activation energy in equilibrium, along its easiest direction. Routes and sites that aren't listed aren't compared, and may be lower.", "known_errors": "These solution energies haven't been checked against measurements. Interstitials' barriers in compounds haven't been checked against measurements. In compounds, activation energies were on average 51% off the measured ones, and 9 of 10 were too high. That misses our mark for the values. In tests, a final mesh 1.6 times as dense moved 9 solution energies by 0.03 eV on average (0.9% of their size, and 0.06 eV at most). Cells of twice the size moved 15 solution energies by 0.05 eV on average (1.4% of their size, and 0.19 eV at most). VASP in our DFT code's place moved 9 solution energies by 0.01 eV on average (0.3% of their size, and 0.03 eV at most).", "host": {"name": "TaC", "structure": "rock salt", "space_group": "Fm-3m (225)", "r²SCAN lattice constants, Å": [4.462, 4.462, 4.462], "r²SCAN bulk modulus, GPa": 336, "supercell": "128 sites, at least 12.62 Å from their images", "formation energy, eV per atom": {"r²SCAN": -0.74, "PBEsol": -0.68, "RPBE": -0.65, "optB86b-vdW": -0.7}, "r²SCAN mean Bader charges, e": {"Ta": 2.01, "C": -2.01}, "r²SCAN chemical potentials, in eV from the pure elements'": {"Ta-rich (where C vacancies cost nothing)": {"Ta": -0.85, "C": -0.63}, "C-rich": {"Ta": -1.48, "C": 0.0}}}, "sites": {"on the Ta site": {"solution energy, eV": {"against pure Ta": {"r²SCAN": 3.79, "PBEsol": 3.91, "RPBE": 3.77, "optB86b-vdW": 3.88}, "Ta-rich (where C vacancies cost nothing)": {"r²SCAN": 2.94, "PBEsol": 2.97, "RPBE": 2.88, "optB86b-vdW": 3.08}, "C-rich": {"r²SCAN": 2.31, "PBEsol": 2.54, "RPBE": 2.46, "optB86b-vdW": 2.49}}, "agreement": "r²SCAN, PBEsol, RPBE and optB86b-vdW put its value against pure Ta from 3.77 to 3.91 eV, a spread of 4% of r²SCAN's value.", "in r²SCAN": {"guest's nearest atoms' distances, Å": {"C": [2.22, 2.22, 2.22, 2.22, 2.22, 2.22]}, "guest's Bader charge, e": 1.48, "guest's Bader volume, Å³": 8.4, "guest's moment, μB": 0.0, "relaxation volume, Å³": -0.7, "those distances in the perfect crystal, Å": {"C": [2.23, 2.23, 2.23, 2.23, 2.23, 2.23]}, "guest's distance from the site, Å": 0.0, "largest move of a host atom, Å": 0.04, "strain energy of the fixed cell, eV": 0.0, "atoms around the guest (x y z from it, Å)": "C 0.00 -2.22 0.00; C -2.22 0.00 0.00; C 0.00 0.00 2.22; C 0.00 0.00 -2.22; C 2.22 0.00 0.00; C 0.00 2.22 0.00; Ta -2.23 -2.23 0.00; Ta 2.23 0.00 2.23; Ta 0.00 -2.23 -2.23; Ta -2.23 0.01 -2.23; Ta 0.00 2.23 2.23; Ta 2.23 2.23 0.00; Ta 2.24 -2.23 0.00; Ta 0.00 -2.23 2.24; Ta -2.23 0.00 2.24; Ta -2.23 2.24 0.00; Ta 2.24 0.00 -2.23; Ta 0.00 2.24 -2.23"}}, "on the C site": {"solution energy, eV": {"against pure C": {"r²SCAN": 4.65, "PBEsol": 4.34, "RPBE": 4.54, "optB86b-vdW": 4.43}, "Ta-rich (where C vacancies cost nothing)": {"r²SCAN": 4.02, "PBEsol": 3.91, "RPBE": 4.12, "optB86b-vdW": 3.84}, "C-rich": {"r²SCAN": 4.65, "PBEsol": 4.34, "RPBE": 4.54, "optB86b-vdW": 4.43}}, "agreement": "r²SCAN, PBEsol, RPBE and optB86b-vdW put its value against pure C from 4.34 to 4.65 eV, a spread of 7% of r²SCAN's value.", "in r²SCAN": {"guest's nearest atoms' distances, Å": {"Ta": [2.42, 2.42, 2.43, 2.43, 2.43, 2.43]}, "guest's Bader charge, e": -1.0, "guest's Bader volume, Å³": 14.9, "guest's moment, μB": 0.0, "relaxation volume, Å³": 11.7, "those distances in the perfect crystal, Å": {"Ta": [2.23, 2.23, 2.23, 2.23, 2.23, 2.23]}, "guest's distance from the site, Å": 0.0, "largest move of a host atom, Å": 0.19, "strain energy of the fixed cell, eV": 0.1, "atoms around the guest (x y z from it, Å)": "Ta -0.01 -0.01 2.42; Ta 0.01 -2.42 0.01; Ta 0.01 0.01 -2.43; Ta -0.01 2.42 -0.01; Ta -2.42 0.01 0.01; Ta 2.43 -0.01 -0.01; C -2.24 -2.24 0.00; C 0.00 -2.24 -2.24; C -2.24 0.00 -2.24; C 2.24 2.24 0.00; C 0.00 2.24 2.24; C 2.24 0.00 2.24; C 0.00 2.24 -2.24; C 2.24 -2.24 0.00; C -2.24 2.24 0.00; C -2.24 0.00 2.24; C 2.24 0.00 -2.24; C 0.00 -2.24 2.24"}}, "added, as an interstitial": {"solution energy, eV": {"r²SCAN": 9.0, "PBEsol": 8.68, "RPBE": 8.75, "optB86b-vdW": 8.74}, "agreement": "r²SCAN, PBEsol, RPBE and optB86b-vdW put it from 8.68 to 9.00 eV, a spread of 4% of r²SCAN's value.", "in r²SCAN": {"form": "The guest is on a site of C, 0.06 Å from its centre. An atom of C (1.9 Å from the guest) lies off the sites, 1.44 Å from an atom of C.", "guest's nearest atoms' distances, Å": {"C": [1.91], "Ta": [2.42, 2.45, 2.45, 2.47]}, "guest's Bader charge, e": -0.54, "guest's Bader volume, Å³": 13.4, "guest's moment, μB": 0.0, "relaxation volume, Å³": 20.1, "atoms around the guest (x y z from it, Å)": "C 1.26 -1.27 -0.68; Ta -0.06 0.07 2.42; Ta -2.45 0.05 -0.04; Ta -0.04 2.45 -0.05; Ta 0.05 -0.03 -2.47; Ta -0.25 -2.48 0.08; Ta 2.48 0.25 0.05; C 2.17 -2.17 -0.02; C 2.21 0.05 2.21; C -0.05 -2.22 2.22; C -0.03 2.27 2.21; C -2.27 0.04 2.21; C -2.26 2.26 -0.03; C -2.26 0.03 -2.28; C -0.02 2.27 -2.28; C -2.34 -2.22 -0.02; C 2.23 2.34 -0.02; C 2.30 0.13 -2.36; C -0.12 -2.29 -2.36", "strain energy of the fixed cell, eV": 0.3}}}, "compared": {"Ta-rich (where C vacancies cost nothing)": {"lowest of these sites": {"r²SCAN": "Ta site", "PBEsol": "Ta site", "RPBE": "Ta site", "optB86b-vdW": "Ta site"}, "each route's highest saddle over the guest on its lowest site, eV": {"as an interstitial": {"r²SCAN": 8.56, "PBEsol": 8.56, "RPBE": 8.48, "optB86b-vdW": 8.35}, "by C vacancies": {"r²SCAN": 4.39, "PBEsol": 4.29, "RPBE": 4.38, "optB86b-vdW": 4.05}}, "lowest of these routes": {"r²SCAN": "by C vacancies", "PBEsol": "by C vacancies", "RPBE": "by C vacancies", "optB86b-vdW": "by C vacancies"}}, "C-rich": {"lowest of these sites": {"r²SCAN": "Ta site", "PBEsol": "Ta site", "RPBE": "Ta site", "optB86b-vdW": "Ta site"}, "each route's highest saddle over the guest on its lowest site, eV": {"as an interstitial": {"r²SCAN": 9.19, "PBEsol": 8.99, "RPBE": 8.9, "optB86b-vdW": 8.95}, "by C vacancies": {"r²SCAN": 6.28, "PBEsol": 5.57, "RPBE": 5.63, "optB86b-vdW": 5.84}}, "lowest of these routes": {"r²SCAN": "by C vacancies", "PBEsol": "by C vacancies", "RPBE": "by C vacancies", "optB86b-vdW": "by C vacancies"}}}, "run_times": ["r²SCAN relaxation of the perfect supercell, in our DFT code (128 atoms): 65 s on 16 vCPUs (AMD EPYC).", "r²SCAN single points at the full cutoff, on the fine mesh with a search for lower electronic states, and on the coarse mesh, in our DFT code (128 atoms): 639 s on 16 vCPUs (AMD EPYC).", "single points in PBEsol, RPBE, optB86b-vdW, in our DFT code (128 atoms): 100 s on 8 vCPUs (AMD EPYC).", "relaxations of a reference crystal or molecule in each functional, in our DFT code, 8 runs (1 to 8 atoms): 4 to 217 s each on 8 vCPUs (AMD EPYC, Intel Xeon).", "a search for single sites' forms with the learned potential PET-OMat-S 1.0, which only proposes structures, 2 runs (128 atoms): 86 to 99 s each on 4 vCPUs (AMD EPYC).", "r²SCAN relaxations of one site, in our DFT code, 2 runs (128 atoms): 110 to 113 s each on 8 vCPUs (AMD EPYC 9755, Intel Xeon 6975P-C).", "r²SCAN single points at the full cutoff, on the fine mesh with a search for lower electronic states, and on the coarse mesh, in our DFT code, 5 runs (128 to 129 atoms): 26 to 51 s each on one H100.", "single points in PBEsol, RPBE, optB86b-vdW, in our DFT code, 3 runs (128 to 129 atoms): 9 to 17 s each on one H100.", "a search for forms and paths with the learned potential PET-OMat-S 1.0, which only proposes structures (129 atoms): 739 s on 8 vCPUs (AMD EPYC).", "a stretch of the search for the lowest path, which is many r²SCAN relaxations and elastic bands, in our DFT code (129 atoms): 54 s on one H100."]}